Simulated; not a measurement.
{"formula": "RbMgNpBr6", "space_group": "P-31c", "property": "band gap", "method": {"name": "HSE06, without phonons or spin–orbit coupling", "program": "dft", "known_error": "We have no test on such magnets, and in our tests on four magnetic dioxides of actinides HSE06 missed the measured gap by 0.3 eV on average."}, "notes": ["The least direct gap is taken within one spin.", "HSE06's band edges were sought on its k-mesh, at points where the ground state's bands lie at or near their edges, and where its own levels pointed to a narrower gap. So a place that symmetry doesn't fix is usually taken from those bands, and is only rough.", "Spin–orbit coupling, which is left out, splits a partly filled f shell, and may change this gap markedly.", "Coordinates of k are in the reciprocal axes of the conventional cell.", "The remaining notes are on the crystal's structure and ground state.", "A partly filled 5f shell has several states in r²SCAN, and a calculation can end in one that is up to 0.1 eV per atom above the lowest, with another gap and another ranking of the magnetic orders.", "The ground state's moments on neptunium are the spins alone, without the orbital moments that spin–orbit coupling brings. The real moments on neptunium, and their order, may be quite different, or they may vanish.", "r²SCAN puts the filled 5f levels of neptunium too high and the empty ones too low, so the real gap may be much wider than r²SCAN's, as it was by 1.5 to 2 eV in our tests of three dioxides.", "r²SCAN+rVV10 can choose the wrong magnetic order, or give one to a crystal that really has none."], "caution": "The crystal's structure or ground state is in some doubt; see the notes after the results.", "structure": {"cell": {"a": 7.297, "c": 14.19}, "sites": [["Rb", "2b", 0, 0, 0], ["Mg", "2c", "1/3", "2/3", 0.25], ["Np", "2d", "2/3", "1/3", 0.25], ["Br", "12i", 0.0229, 0.3841, 0.139]], "relaxed_in": "r²SCAN+rVV10", "starting_structure": "a calculated one from the Alexandria database"}, "values": {"band_gap_eV": 3.83, "gap_type": "indirect", "valence_top_at": "Γ", "conduction_bottom_at": "near k = (0.67, −0.33, 0.44)", "least_direct_gap_eV": 3.89, "least_direct_gap_at": "Γ", "band_gap_with_spin_orbit_eV": null}, "ground_state": {"method": "r²SCAN+rVV10", "program": "dft", "energy_above_hull_meV_per_atom": 68, "band_gap_eV": 1.96, "band_gap_with_spin_orbit_eV": 1.84, "magnetic_order": "ferromagnetic", "kind_of_order_is_decided_in_this_method": false}, "notes_on_the_results": {"notes": ["Both edges belong to the majority spin.", "HSE06 with spin–orbit coupling isn't set up here for magnets. The change that the coupling makes in r²SCAN+rVV10 would leave a gap of 3.71 eV, but what it does to this partly filled shell there needn't hold in HSE06.", "The remaining notes are on the crystal's structure and ground state.", "The magnetic order is undecided, since the lowest states are too close to rank with confidence. The spins lie 7.3 Å or more apart and hardly couple, so they would be paramagnetic at all but the lowest temperatures."]}, "run_times": {"this_property": ["HSE06 single point with band energies (18 atoms, 12 k-points, bands at 3 k-points, spin-polarised): 4.7 min on 16 vCPUs (Intel Xeon).", "HSE06 single point with band energies (18 atoms, 12 k-points, bands at 3 k-points, spin-polarised): 3.9 min on 32 vCPUs (Intel Xeon).", "PBEsol+U single point, 2 runs (18 atoms, 4 k-points, spin-polarised): 9 to 83 s each on 4 vCPUs (Intel Xeon).", "PBEsol+U search for the lowest filling of the orbitals (18 atoms, 4 k-points, spin-polarised, light settings): 88 s on 4 vCPUs (Intel Xeon).", "Together these used 3.5 vCPU-hours."]}}